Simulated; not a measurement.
{"formula": "LaZrSbO6", "space_group": "P312", "property": "elastic stiffness", "method": {"name": "r²SCAN, from the stresses under strains of about 1% with the atoms relaxed, at 0 K", "program": "dft", "known_error": "In our tests of r²SCAN on semiconductors and insulators without moments, the bulk modulus was typically 6% from the measured one (167 crystals), and the shear modulus 4%, mostly too high (57)."}, "notes": ["The constants are the independent ones, in Voigt's notation, with x along a and y in the plane of a and b.", "The first three moduli are a polycrystal's, as Hill's means of Reuss's and Voigt's bounds, and they give the sound speeds and the Debye temperature. The hydrostatic bulk modulus is a single crystal's, in the limit of zero pressure. The minimum conductivity is Cahill's estimate of what vibrations alone would carry in the same solid fully disordered, at high temperature, and isn't the crystal's.", "An elastically stable crystal can still have unstable vibrations.", "The values leave out spin–orbit coupling.", "The remaining notes are on the crystal's structure and ground state.", "The gap in r²SCAN is typically 20 to 30% too narrow, by our tests."], "structure": {"cell": {"a": 5.419, "c": 5.141}, "sites": [["La", "1a", 0, 0, 0], ["Zr", "1d", "1/3", "2/3", 0.5], ["Sb", "1f", "2/3", "1/3", 0.5], ["O", "6l", 0.3749, 0.0154, 0.2846]], "relaxed_in": "r²SCAN", "starting_structure": "a calculated one, made by putting other elements into a structure from the Materials Project or the Crystallography Open Database and relaxing it with the learned potential PET-OMat"}, "values": {"bulk_modulus_GPa": 137, "shear_modulus_GPa": 55.4, "young_modulus_GPa": 146, "poisson_ratio": 0.32, "elastically_stable": true, "elastic_constants_GPa": {"C11": 256, "C12": 129, "C13": 94.1, "C33": 150, "C44": 57.1, "C15": 19.0}, "density_g_per_cm3": 5.69, "hydrostatic_bulk_modulus_GPa": 130, "bulk_modulus_bounds_GPa": [130, 144], "shear_modulus_bounds_GPa": [52.3, 58.5], "universal_anisotropy_index": 0.7, "bulk_over_shear_modulus": 2.47, "young_moduli_along_x_y_z_GPa": [160, 160, 104], "linear_compressibilities_along_x_y_z_per_TPa": [1.39, 1.39, 4.92], "longitudinal_sound_speed_km_per_s": 6.09, "transverse_sound_speed_km_per_s": 3.12, "mean_sound_speed_km_per_s": 3.5, "debye_temperature_K": 426, "minimum_lattice_thermal_conductivity_W_per_m_K": 1.2}, "ground_state": {"method": "r²SCAN", "program": "dft", "energy_above_hull_meV_per_atom": 50, "magnetic_order": "none"}, "run_times": {"this_property": ["r²SCAN relaxation in a fixed cell for the elastic constants, 3 runs (9 atoms, 150 k-points): from 7 s (1 step) to 40 s (5 steps) on 4 vCPUs (Intel Xeon), summing to 80 s.", "r²SCAN relaxation in a fixed cell for the elastic constants, 2 runs (9 atoms, 150 k-points): 9 s (5 steps) and 34 s (4 steps) on 16 vCPUs.", "Together these used 17 vCPU-minutes."]}}